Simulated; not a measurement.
{"material": "WGe₂ on AlN(0001)", "family": "contacts to nitride semiconductors", "design": {"semiconductor": "AlN", "face": "(0001)", "contact": "WGe2"}, "name": "WGe₂ on AlN(0001)", "semiconductor": "AlN", "semiconductor_face": "(0001)", "contact": "WGe2", "contact_structure": "MoSi₂ type", "contact_space_group": "I4/mmm", "spin": "none, so any magnetic order is left out", "terminating_element": null, "segregated_element": null, "method": "Periodic cells of alternating semiconductor and contact, each with two interfaces and its own orientation of the contact, which takes the strain. The learned potential PET-MAD chose each cell's endings and arrangement. Our DFT code then relaxed all but the semiconductor's middle in r²SCAN (PAW, 480 eV). A barrier joins r²SCAN's Fermi level to the bulk's HSE06 band edges through the electrostatic potential in that middle, with spin–orbit coupling in the valence edge. It is the named face's, and the interface energy is the mean of that face's and the opposite one's. The interface energy is against the bulk semiconductor and the strained contact, whose strain energy is the learned potential's, at the chemical potentials given, which are in the middle of any range that is left free, and against the pure element for any added atoms. That with no reservoir has each cell at the potentials that favour it least, of those that the two crystals allow. A relaxation has settled once its forces are under 0.12 eV/Å and the next step promises under 0.03 eV, or once they are under 0.35 eV/Å and two steps have gained under 0.03 eV.", "check_against_measurements": {"summary": "This method failed its comparison with measurements on such contacts. Against published electron barriers of 13 contacts on GaN and AlN, it was 1.16 eV off (root mean square), though studies of n-type and p-type layers differ by more than that among themselves. Within one study, the difference between two contacts was 1.00 eV off, which is worse than the 0.42 eV of predicting none. AlGaN₂, BN, most compounds and interface energies are unchecked. That comparison came before the search was made to favour stoichiometric faces, and a rerun of most of its cases was still worse than predicting none. The calculated gaps of GaN and AlN are 3.15 and 5.61 eV, against a measured 3.43 (Liu et al., MRS Proceedings) and 6.02 (Physical Review B 82, 075208, 2010). So these values are this method's, and aren't known to be a real contact's.", "properties": {}}, "notes": ["on this polar face the barrier is rough, as the potential's slope in the semiconductor's middle is followed in a straight line to the face", "every interface is clean and at 0 K; the search lets the outer 3 to 4 Å of each crystal mix, which for a reactive metal can take up most or all of the contact, as that may be only 11 Å thick", "the search is short and can miss the lowest arrangement, and the barriers have no image lowering or band bending", "the k-mesh is shifted to leave out the zone's centre, so states at a band's very edge aren't sampled; a negative barrier means that the Fermi level lies in the band, and its size is rough", "VASP supplied the band edges' small steps from the k-mesh to the true extrema, and the spin–orbit shift", "in choosing the cells, any more or less N than a stoichiometric face has was priced at whichever end of the semiconductor's range of chemical potentials favours it least", "the search could add or remove outer atoms, so the element that meets the contact needn't be the one that usually ends this face"], "electron_barrier_eV": 3.12, "hole_barrier_eV": 2.49, "hse06_band_gap_eV": 5.61, "interface_energy_J_per_m2": 2.33, "interface_energy_with_no_reservoir_J_per_m2": 2.33, "values_are": "means over the cells", "cells_without_a_result": 0, "barrier_standard_error_eV": 0.19, "barrier_standard_error_is": "from the 0.27 eV by which such a contact's cells usually scatter", "chemical_potentials_against_the_elements_eV": {"Al": -1.63, "N": -1.63, "W": 0.13, "Ge": 0.13}, "cells": [{"contact_face": "(110)", "contact_strains_percent": [1.0, 0.4], "area_angstrom2": 58.5, "formula": "Al63Ge36N63W16", "electron_barrier_eV": 3.19, "hole_barrier_eV": 2.41, "interface_energy_J_per_m2": 2.31, "rough_electron_barrier_at_the_opposite_face_eV": 2.08, "k_mesh": [4, 4, 1], "largest_force_eV_per_angstrom": 0.042, "relaxation_settled": true, "thickest_mixed_layer_angstrom": 0.0, "contact_atoms": 52, "contact_atoms_over_3.6_angstrom_from_the_semiconductors": 36, "structure_from_the_learned_potential": {"lattice_angstrom": [[-1.553, 8.069, 0.0], [-6.212, -5.38, 0.0], [-0.809, -5.064, 36.866]], "species": ["Ge", "Ge", "Ge", "Ge", "W", "W", "Ge", "Ge", "W", "W", "Ge", "Ge", "Ge", "Ge", "Ge", "Ge", "N", "N", "N", "N", "N", "N", "N", "Al", "Al", "Al", "Al", "Al", "Al", "Al", "N", "N", "N", "N", "N", "N", "N", "Al", "Al", "Al", "Al", "Al", "Al", "Al", "N", "N", "N", "N", "N", "N", "N", "Al", "Al", "Al", "Al", "Al", "Al", "Al", "N", "N", "N", "N", "N", "N", "N", "Al", "Al", "Al", "Al", "Al", "Al", "Al", "N", "N", "N", "N", "N", "N", "N", "Al", "Al", "Al", "Al", "Al", "Al", "Al", "N", "N", "N", "N", "N", "N", "N", "Al", "Al", "Al", "Al", "Al", "Al", "Al", "N", "N", "N", "N", "N", "N", "N", "Al", "Al", "Al", "Al", "Al", "Al", "Al", "N", "N", "N", "N", "N", "N", "N", "Al", "Al", "Al", "Al", "Al", "Al", "Al", "N", "N", "N", "N", "N", "N", "N", "Al", "Al", "Al", "Al", "Al", "Al", "Al", "Ge", "Ge", "Ge", "Ge", "Ge", "Ge", "W", "W", "W", "W", "W", "W", "Ge", "Ge", "Ge", "Ge", "Ge", "Ge", "Ge", "Ge", "Ge", "Ge", "Ge", "Ge", "W", "W", "W", "Ge", "Ge", "Ge", "Ge", "Ge", "Ge", "W", "W", "W"], "cartesian_positions_angstrom": [[-4.41, 4.95, -14.742], [-6.479, 3.121, -14.746], [-1.776, 4.021, -14.665], [-1.35, 1.362, -14.669], [-3.937, 2.276, -14.727], [-5.401, -2.269, -14.724], [-3.414, -0.51, -14.39], [-5.922, 0.512, -14.38], [-2.342, 6.723, -14.607], [-1.557, 2.684, -12.424], [-6.447, -0.46, -12.155], [-4.99, -3.066, -12.271], [-4.294, 3.038, -12.264], [-2.867, 0.416, -12.144], [-0.205, 0.22, -12.241], [-2.907, 5.159, -12.235], [-6.207, -0.028, -10.256], [-4.647, 2.703, -10.307], [-4.675, -2.704, -10.305], [-3.104, 0.017, -10.235], [-1.557, 2.693, -10.26], [-1.57, 8.041, -10.26], [-3.093, 5.399, -10.247], [-6.204, 1.785, -9.719], [-4.647, -0.911, -9.683], [-4.666, 4.497, -9.682], [-6.235, -3.592, -9.659], [-3.101, 1.819, -9.643], [-1.556, -0.903, -9.642], [-1.56, 4.465, -9.625], [-6.205, 1.792, -7.821], [-4.655, -0.905, -7.799], [-4.662, 4.486, -7.8], [-6.213, -3.59, -7.782], [-3.11, 1.798, -7.77], [-1.556, -0.898, -7.769], [-1.554, 4.482, -7.759], [-6.206, 0.002, -7.176], [-4.666, 2.692, -7.171], [-7.758, 2.684, -7.172], [-4.661, -2.692, -7.167], [-3.11, -0.0, -7.164], [-3.111, 5.378, -7.158], [-1.553, 2.686, -7.153], [-4.66, -2.691, -5.284], [-6.209, 0.001, -5.288], [-3.108, -0.0, -5.28], [-4.663, 2.69, -5.286], [0.003, -0.003, -5.286], [-1.552, 2.687, -5.273], [-3.109, 5.377, -5.277], [-6.211, -3.59, -4.672], [-1.552, 4.483, -4.673], [-4.66, -0.897, -4.672], [-6.212, 1.792, -4.672], [-1.553, -0.897, -4.674], [-3.109, 1.793, -4.672], [-4.661, 4.482, -4.67], [-6.212, -3.586, -2.781], [-1.553, 4.483, -2.781], [-4.659, -0.897, -2.781], [-6.212, 1.793, -2.781], [-1.553, -0.897, -2.781], [-3.106, 1.793, -2.781], [-4.659, 4.483, -2.781], [-4.659, -2.69, -2.193], [-6.212, 0.0, -2.193], [-3.106, 0.0, -2.193], [-4.659, 2.69, -2.193], [0.0, 0.0, -2.193], [-1.553, 2.69, -2.193], [-3.106, 5.38, -2.193], [-4.659, -2.69, -0.294], [-6.212, 0.0, -0.294], [-3.106, 0.0, -0.294], [-4.659, 2.69, -0.294], [0.0, 0.0, -0.294], [-1.553, 2.69, -0.294], [-3.106, 5.38, -0.294], [-6.212, -3.586, 0.294], [-1.553, 4.483, 0.294], [-4.659, -0.897, 0.294], [-6.212, 1.793, 0.294], [-1.553, -0.897, 0.294], [-3.106, 1.793, 0.294], [-4.659, 4.483, 0.294], [-6.212, -3.586, 2.193], [-1.553, 4.483, 2.193], [-4.659, -0.897, 2.193], [-6.212, 1.793, 2.193], [-1.553, -0.897, 2.193], [-3.106, 1.793, 2.193], [-4.659, 4.483, 2.193], [-4.659, -2.69, 2.781], [-6.212, 0.0, 2.781], [-3.106, 0.0, 2.781], [-4.659, 2.69, 2.781], [0.0, 0.0, 2.781], [-1.553, 2.69, 2.781], [-3.106, 5.38, 2.781], [-4.66, -2.689, 4.691], [-6.211, 0.0, 4.689], [-3.103, 0.004, 4.686], [-4.657, 2.685, 4.686], [0.002, 0.002, 4.686], [-1.557, 2.689, 4.684], [-3.108, 5.38, 4.688], [-6.22, -3.584, 5.263], [-1.553, 4.48, 5.26], [-4.652, -0.892, 5.26], [-6.211, 1.796, 5.265], [-1.552, -0.893, 5.262], [-3.105, 1.794, 5.278], [-4.66, 4.475, 5.258], [-4.664, 4.469, 7.169], [-1.55, 4.483, 7.168], [-1.549, -0.894, 7.172], [-4.642, -0.891, 7.175], [-6.226, -3.576, 7.177], [-6.215, 1.797, 7.179], [-3.104, 1.796, 7.198], [-4.661, -2.692, 7.701], [-3.11, 5.376, 7.714], [-6.208, -0.001, 7.72], [-6.215, -5.369, 7.741], [-3.087, 0.004, 7.767], [-4.663, 2.679, 7.772], [-1.561, 2.705, 7.783], [-3.136, 5.364, 9.623], [-4.665, -2.69, 9.635], [-6.187, -0.017, 9.642], [-6.212, -5.347, 9.673], [-4.69, 2.675, 9.711], [-3.066, -0.02, 9.712], [-1.558, 2.736, 9.722], [-4.633, -0.912, 10.188], [-4.688, 4.479, 10.216], [-6.215, -3.547, 10.268], [-6.262, 1.749, 10.275], [-1.568, 4.57, 10.281], [-1.492, -0.947, 10.28], [-3.108, 1.791, 10.385], [-3.703, 4.349, 12.808], [-0.59, 0.846, 12.813], [-2.606, -1.046, 12.829], [-5.19, -0.083, 12.832], [-5.729, 2.492, 12.839], [-1.094, 3.45, 12.85], [-4.718, -2.816, 12.919], [-1.591, 6.147, 12.944], [-3.145, 1.677, 13.078], [-3.929, 5.698, 15.2], [-5.489, 1.212, 15.226], [-0.804, 2.12, 15.233], [-6.008, 3.933, 15.16], [-4.958, -1.502, 15.165], [-1.85, 7.477, 15.167], [-1.342, 4.836, 15.179], [-3.404, 3.01, 15.226], [-2.888, 0.328, 15.229], [-0.564, 0.792, 17.533], [-3.677, 4.388, 17.54], [-5.226, -0.092, 17.541], [-1.072, 3.42, 17.543], [-2.622, -1.06, 17.539], [-5.734, 2.536, 17.531], [-1.607, 6.15, 17.545], [-3.151, 1.664, 17.537], [-4.693, -2.822, 17.545], [-2.878, 0.359, 19.897], [-6.017, 3.904, 19.924], [-1.348, 4.849, 19.862], [-3.421, 2.969, 19.896], [-4.948, -1.518, 19.86], [-1.835, 7.496, 19.929], [-3.925, 5.698, 19.893], [-5.449, 1.218, 19.839], [-0.851, 2.112, 19.838]]}, "structure_relaxed_in_r2scan": {"lattice_angstrom": [[-1.553, 8.069, 0.0], [-6.212, -5.38, 0.0], [-0.797, -5.035, 36.823]], "species": ["Ge", "Ge", "Ge", "Ge", "W", "W", "Ge", "Ge", "W", "W", "Ge", "Ge", "Ge", "Ge", "Ge", "Ge", "N", "N", "N", "N", "N", "N", "N", "Al", "Al", "Al", "Al", "Al", "Al", "Al", "N", "N", "N", "N", "N", "N", "N", "Al", "Al", "Al", "Al", "Al", "Al", "Al", "N", "N", "N", "N", "N", "N", "N", "Al", "Al", "Al", "Al", "Al", "Al", "Al", "N", "N", "N", "N", "N", "N", "N", "Al", "Al", "Al", "Al", "Al", "Al", "Al", "N", "N", "N", "N", "N", "N", "N", "Al", "Al", "Al", "Al", "Al", "Al", "Al", "N", "N", "N", "N", "N", "N", "N", "Al", "Al", "Al", "Al", "Al", "Al", "Al", "N", "N", "N", "N", "N", "N", "N", "Al", "Al", "Al", "Al", "Al", "Al", "Al", "N", "N", "N", "N", "N", "N", "N", "Al", "Al", "Al", "Al", "Al", "Al", "Al", "N", "N", "N", "N", "N", "N", "N", "Al", "Al", "Al", "Al", "Al", "Al", "Al", "Ge", "Ge", "Ge", "Ge", "Ge", "Ge", "W", "W", "W", "W", "W", "W", "Ge", "Ge", "Ge", "Ge", "Ge", "Ge", "Ge", "Ge", "Ge", "Ge", "Ge", "Ge", "W", "W", "W", "Ge", "Ge", "Ge", "Ge", "Ge", "Ge", "W", "W", "W"], "cartesian_positions_angstrom": [[-4.417, 4.956, -14.703], [-6.46, 3.101, -14.697], [-1.761, 4.015, -14.619], [-1.354, 1.352, -14.621], [-3.946, 2.272, -14.703], [-5.383, -2.289, -14.708], [-3.41, -0.517, -14.372], [-5.918, 0.505, -14.343], [-2.334, 6.716, -14.494], [-1.562, 2.683, -12.408], [-6.32, -0.548, -12.116], [-5.016, -3.056, -12.257], [-4.273, 3.041, -12.254], [-2.983, 0.487, -12.11], [-0.238, 0.252, -12.226], [-2.88, 5.13, -12.215], [-6.203, -0.029, -10.206], [-4.649, 2.708, -10.292], [-4.671, -2.706, -10.287], [-3.108, 0.024, -10.184], [-1.556, 2.697, -10.176], [-1.574, 8.049, -10.253], [-3.081, 5.403, -10.234], [-6.204, 1.791, -9.731], [-4.645, -0.914, -9.666], [-4.659, 4.499, -9.698], [-6.236, -3.586, -9.656], [-3.097, 1.829, -9.635], [-1.555, -0.895, -9.643], [-1.552, 4.465, -9.622], [-6.206, 1.797, -7.808], [-4.655, -0.91, -7.769], [-4.659, 4.489, -7.791], [-6.207, -3.593, -7.758], [-3.117, 1.802, -7.742], [-1.554, -0.896, -7.753], [-1.557, 4.488, -7.734], [-6.206, 0.006, -7.182], [-4.667, 2.697, -7.174], [-7.757, 2.683, -7.174], [-4.658, -2.695, -7.167], [-3.109, 0.003, -7.168], [-3.111, 5.38, -7.161], [-1.552, 2.688, -7.163], [-4.658, -2.691, -5.273], [-6.208, 0.004, -5.28], [-3.107, 0.0, -5.272], [-4.664, 2.694, -5.277], [0.003, -0.004, -5.277], [-1.551, 2.688, -5.268], [-3.111, 5.379, -5.269], [-6.211, -3.589, -4.677], [-1.551, 4.484, -4.681], [-4.659, -0.896, -4.678], [-6.211, 1.793, -4.675], [-1.554, -0.896, -4.678], [-3.108, 1.795, -4.68], [-4.661, 4.484, -4.672], [-6.212, -3.586, -2.781], [-1.553, 4.483, -2.781], [-4.659, -0.897, -2.781], [-6.212, 1.793, -2.781], [-1.553, -0.897, -2.781], [-3.106, 1.793, -2.781], [-4.659, 4.483, -2.781], [-4.659, -2.69, -2.193], [-6.212, 0.0, -2.193], [-3.106, 0.0, -2.193], [-4.659, 2.69, -2.193], [0.0, 0.0, -2.193], [-1.553, 2.69, -2.193], [-3.106, 5.38, -2.193], [-4.659, -2.69, -0.294], [-6.212, 0.0, -0.294], [-3.106, 0.0, -0.294], [-4.659, 2.69, -0.294], [0.0, 0.0, -0.294], [-1.553, 2.69, -0.294], [-3.106, 5.38, -0.294], [-6.212, -3.586, 0.294], [-1.553, 4.483, 0.294], [-4.659, -0.897, 0.294], [-6.212, 1.793, 0.294], [-1.553, -0.897, 0.294], [-3.106, 1.793, 0.294], [-4.659, 4.483, 0.294], [-6.212, -3.586, 2.193], [-1.553, 4.483, 2.193], [-4.659, -0.897, 2.193], [-6.212, 1.793, 2.193], [-1.553, -0.897, 2.193], [-3.106, 1.793, 2.193], [-4.659, 4.483, 2.193], [-4.659, -2.69, 2.781], [-6.212, 0.0, 2.781], [-3.106, 0.0, 2.781], [-4.659, 2.69, 2.781], [0.0, 0.0, 2.781], [-1.553, 2.69, 2.781], [-3.106, 5.38, 2.781], [-4.663, -2.692, 4.68], [-6.212, -0.001, 4.679], [-3.104, 0.003, 4.676], [-4.659, 2.682, 4.676], [-0.001, -0.001, 4.677], [-1.561, 2.687, 4.675], [-3.109, 5.378, 4.678], [-6.224, -3.587, 5.271], [-1.554, 4.478, 5.269], [-4.653, -0.893, 5.268], [-6.214, 1.794, 5.276], [-1.555, -0.896, 5.274], [-3.109, 1.791, 5.291], [-4.661, 4.472, 5.265], [-4.667, 4.461, 7.157], [-1.555, 4.479, 7.16], [-1.552, -0.898, 7.17], [-4.644, -0.894, 7.164], [-6.233, -3.583, 7.167], [-6.219, 1.792, 7.175], [-3.111, 1.788, 7.198], [-4.666, -2.697, 7.712], [-3.117, 5.369, 7.735], [-6.209, -0.008, 7.741], [-6.217, -5.373, 7.769], [-3.092, -0.005, 7.8], [-4.669, 2.676, 7.801], [-1.566, 2.701, 7.802], [-3.142, 5.351, 9.614], [-4.67, -2.698, 9.6], [-6.187, -0.023, 9.628], [-6.219, -5.354, 9.674], [-4.694, 2.668, 9.714], [-3.069, -0.033, 9.719], [-1.565, 2.732, 9.71], [-4.644, -0.935, 10.227], [-4.699, 4.482, 10.238], [-6.211, -3.547, 10.276], [-6.267, 1.739, 10.304], [-1.564, 4.571, 10.298], [-1.492, -0.967, 10.305], [-3.108, 1.783, 10.403], [-3.653, 4.368, 12.766], [-0.602, 0.871, 12.799], [-2.61, -1.051, 12.804], [-5.162, -0.025, 12.724], [-5.705, 2.535, 12.825], [-1.071, 3.449, 12.778], [-4.699, -2.792, 12.9], [-1.557, 6.149, 12.904], [-3.136, 1.7, 13.111], [-3.911, 5.711, 15.225], [-5.478, 1.227, 15.235], [-0.783, 2.132, 15.258], [-5.988, 3.952, 15.146], [-4.935, -1.471, 15.128], [-1.839, 7.487, 15.144], [-1.326, 4.836, 15.134], [-3.39, 3.037, 15.227], [-2.865, 0.337, 15.226], [-0.55, 0.807, 17.521], [-3.65, 4.4, 17.55], [-5.209, -0.077, 17.527], [-1.054, 3.442, 17.533], [-2.608, -1.038, 17.544], [-5.715, 2.554, 17.514], [-1.592, 6.168, 17.558], [-3.129, 1.683, 17.539], [-4.672, -2.805, 17.548], [-2.864, 0.379, 19.906], [-6.0, 3.918, 19.914], [-1.324, 4.861, 19.858], [-3.397, 2.985, 19.906], [-4.938, -1.497, 19.858], [-1.816, 7.514, 19.917], [-3.912, 5.717, 19.897], [-5.417, 1.235, 19.831], [-0.84, 2.128, 19.833]]}}, {"contact_face": "(110)", "contact_strains_percent": [-0.9, -1.4], "area_angstrom2": 75.2, "formula": "Al81Ge48N81W23", "electron_barrier_eV": 3.04, "hole_barrier_eV": 2.57, "interface_energy_J_per_m2": 2.35, "rough_electron_barrier_at_the_opposite_face_eV": 3.03, "k_mesh": [4, 4, 1], "largest_force_eV_per_angstrom": 0.05, "relaxation_settled": true, "thickest_mixed_layer_angstrom": 0.0, "contact_atoms": 71, "contact_atoms_over_3.6_angstrom_from_the_semiconductors": 48, "structure_from_the_learned_potential": {"lattice_angstrom": [[9.318, 0.0, 0.0], [-4.659, 8.069, 0.0], [-4.666, 3.924, 37.228]], "species": ["Ge", "Ge", "W", "Ge", "Ge", "Ge", "W", "W", "W", "Ge", "Ge", "Ge", "Ge", "Ge", "W", "W", "W", "Ge", "Ge", "Ge", "Ge", "Ge", "Ge", "N", "N", "N", "N", "N", "N", "N", "N", "N", "Al", "Al", "Al", "Al", "Al", "Al", "Al", "Al", "Al", "N", "N", "N", "N", "N", "N", "N", "N", "N", "Al", "Al", "Al", "Al", "Al", "Al", "Al", "Al", "Al", "N", "N", "N", "N", "N", "N", "N", "N", "N", "Al", "Al", "Al", "Al", "Al", "Al", "Al", "Al", "Al", "N", "N", "N", "N", "N", "N", "N", "N", "N", "Al", "Al", "Al", "Al", "Al", "Al", "Al", "Al", "Al", "N", "N", "N", "N", "N", "N", "N", "N", "N", "Al", "Al", "Al", "Al", "Al", "Al", "Al", "Al", "Al", "N", "N", "N", "N", "N", "N", "N", "N", "N", "Al", "Al", "Al", "Al", "Al", "Al", "Al", "Al", "Al", "N", "N", "N", "N", "N", "N", "N", "N", "N", "Al", "Al", "Al", "Al", "Al", "Al", "Al", "Al", "Al", "N", "N", "N", "N", "N", "N", "N", "N", "N", "Al", "Al", "Al", "Al", "Al", "Al", "Al", "Al", "Al", "N", "N", "N", "N", "N", "N", "N", "N", "N", "Al", "Al", "Al", "Al", "Al", "Al", "Al", "Al", "Al", "Ge", "Ge", "Ge", "Ge", "Ge", "Ge", "Ge", "Ge", "W", "W", "W", "W", "W", "W", "W", "W", "Ge", "Ge", "Ge", "Ge", "Ge", "Ge", "Ge", "Ge", "Ge", "Ge", "Ge", "Ge", "Ge", "Ge", "Ge", "Ge", "W", "W", "W", "W", "Ge", "Ge", "Ge", "Ge", "Ge", "Ge", "Ge", "Ge", "W", "W", "W", "W"], "cartesian_positions_angstrom": [[4.665, 3.124, -15.136], [4.665, 5.931, -15.116], [4.664, 0.482, -15.084], [0.004, 5.785, -14.97], [-2.33, 7.236, -14.907], [2.339, 7.235, -14.907], [0.004, 0.485, -15.011], [2.392, 4.548, -15.029], [-2.382, 4.547, -15.029], [0.002, 3.153, -14.754], [2.343, 1.863, -14.784], [6.983, 1.86, -14.787], [4.656, 4.428, -13.046], [0.004, 7.207, -12.856], [2.508, 0.424, -12.62], [6.817, 0.424, -12.621], [0.0, 4.643, -12.609], [2.485, 5.752, -12.284], [-2.494, 5.75, -12.281], [0.003, 0.2, -12.146], [4.661, 2.052, -12.146], [1.432, 2.638, -12.01], [-1.433, 2.64, -12.01], [6.267, 0.039, -10.368], [-0.001, 5.32, -10.365], [3.05, 0.038, -10.368], [3.063, 5.387, -10.319], [-3.065, 5.386, -10.316], [4.66, 2.639, -10.224], [0.0, 0.001, -10.172], [1.547, 2.684, -10.09], [-1.547, 2.686, -10.089], [-0.001, 7.177, -9.833], [4.657, 4.483, -9.769], [3.084, 7.174, -9.674], [-3.085, 7.174, -9.673], [1.531, 4.504, -9.643], [-1.533, 4.505, -9.642], [6.21, 1.76, -9.616], [3.108, 1.759, -9.616], [-0.0, 1.776, -9.529], [0.001, 7.173, -7.879], [4.659, 4.486, -7.841], [3.099, 7.168, -7.781], [-3.1, 7.169, -7.781], [1.551, 4.495, -7.758], [-1.553, 4.494, -7.758], [6.208, 1.785, -7.74], [3.109, 1.784, -7.74], [0.0, 1.785, -7.686], [6.204, 5.379, -7.182], [3.113, 5.378, -7.182], [-0.001, 5.399, -7.181], [1.54, 8.056, -7.181], [-1.54, 8.055, -7.181], [4.658, 2.698, -7.176], [4.658, 8.05, -7.153], [1.561, 2.697, -7.146], [7.756, 2.697, -7.145], [-0.0, -0.01, -5.265], [-1.558, 2.694, -5.26], [-3.112, 5.377, -5.285], [3.112, -0.008, -5.283], [1.557, 2.693, -5.26], [0.0, 5.388, -5.283], [6.206, -0.009, -5.283], [4.659, 2.697, -5.28], [3.111, 5.377, -5.285], [3.103, 7.168, -4.677], [6.208, 1.791, -4.68], [4.658, 4.483, -4.673], [-3.104, 7.168, -4.677], [-0.0, 1.792, -4.678], [-1.555, 4.487, -4.678], [-0.0, 7.172, -4.669], [3.109, 1.791, -4.68], [1.554, 4.487, -4.678], [3.106, 7.173, -2.781], [6.212, 1.793, -2.781], [4.659, 4.483, -2.781], [-3.106, 7.173, -2.781], [0.0, 1.793, -2.781], [-1.553, 4.483, -2.781], [0.0, 7.173, -2.781], [3.106, 1.793, -2.781], [1.553, 4.483, -2.781], [0.0, 0.0, -2.193], [-1.553, 2.69, -2.193], [-3.106, 5.38, -2.193], [3.106, 0.0, -2.193], [1.553, 2.69, -2.193], [0.0, 5.38, -2.193], [6.212, 0.0, -2.193], [4.659, 2.69, -2.193], [3.106, 5.38, -2.193], [0.0, 0.0, -0.294], [-1.553, 2.69, -0.294], [-3.106, 5.38, -0.294], [3.106, 0.0, -0.294], [1.553, 2.69, -0.294], [0.0, 5.38, -0.294], [6.212, 0.0, -0.294], [4.659, 2.69, -0.294], [3.106, 5.38, -0.294], [3.106, 7.173, 0.294], [6.212, 1.793, 0.294], [4.659, 4.483, 0.294], [-3.106, 7.173, 0.294], [0.0, 1.793, 0.294], [-1.553, 4.483, 0.294], [0.0, 7.173, 0.294], [3.106, 1.793, 0.294], [1.553, 4.483, 0.294], [3.106, 7.173, 2.193], [6.212, 1.793, 2.193], [4.659, 4.483, 2.193], [-3.106, 7.173, 2.193], [0.0, 1.793, 2.193], [-1.553, 4.483, 2.193], [0.0, 7.173, 2.193], [3.106, 1.793, 2.193], [1.553, 4.483, 2.193], [0.0, 0.0, 2.781], [-1.553, 2.69, 2.781], [-3.106, 5.38, 2.781], [3.106, 0.0, 2.781], [1.553, 2.69, 2.781], [0.0, 5.38, 2.781], [6.212, 0.0, 2.781], [4.659, 2.69, 2.781], [3.106, 5.38, 2.781], [0.0, 0.002, 4.69], [-1.552, 2.691, 4.691], [-3.11, 5.376, 4.687], [3.105, 0.001, 4.69], [1.552, 2.69, 4.691], [0.0, 5.377, 4.689], [6.212, 0.001, 4.689], [4.659, 2.695, 4.687], [3.11, 5.376, 4.687], [3.108, 7.166, 5.258], [6.208, 1.8, 5.261], [4.659, 4.483, 5.286], [-3.108, 7.166, 5.258], [-0.0, 1.795, 5.267], [-1.559, 4.485, 5.266], [0.0, 7.17, 5.251], [3.109, 1.8, 5.261], [1.559, 4.484, 5.266], [0.001, 7.169, 7.161], [-3.11, 7.163, 7.165], [3.11, 7.162, 7.165], [3.112, 1.804, 7.172], [6.206, 1.804, 7.172], [-1.561, 4.486, 7.179], [1.562, 4.485, 7.179], [0.0, 1.799, 7.192], [4.66, 4.485, 7.212], [3.099, 0.003, 7.689], [6.22, 0.004, 7.69], [4.659, 8.058, 7.723], [0.001, 5.372, 7.716], [7.753, 2.698, 7.742], [1.565, 2.698, 7.742], [4.659, 2.691, 7.784], [3.105, 5.382, 7.789], [-3.105, 5.383, 7.788], [-1.55, 8.064, 9.601], [1.549, 8.065, 9.602], [4.658, 8.061, 9.642], [0.0, 5.387, 9.643], [1.564, 2.691, 9.679], [7.752, 2.692, 9.679], [4.658, 2.663, 9.73], [3.086, 5.4, 9.73], [-3.086, 5.401, 9.73], [-0.0, 7.184, 10.104], [-0.002, 1.784, 10.164], [-3.089, 7.224, 10.276], [3.088, 7.224, 10.277], [3.087, 1.74, 10.281], [6.228, 1.741, 10.281], [-1.517, 4.482, 10.305], [1.516, 4.481, 10.306], [4.658, 4.483, 10.381], [4.656, 7.117, 12.79], [4.657, 1.715, 12.805], [-0.005, 1.706, 12.804], [-0.005, 7.136, 12.806], [2.331, 3.125, 12.806], [6.982, 3.125, 12.809], [2.327, 5.731, 12.842], [-2.332, 5.73, 12.842], [6.99, 0.39, 12.93], [2.326, 0.391, 12.931], [-0.001, 4.416, 12.977], [4.658, 4.428, 13.072], [-0.004, 0.398, 15.204], [4.656, 0.373, 15.196], [2.322, 4.42, 15.252], [-2.329, 4.42, 15.253], [2.323, 1.715, 15.174], [6.989, 1.715, 15.175], [2.326, 7.13, 15.179], [-2.332, 7.13, 15.18], [-0.003, 3.09, 15.185], [-0.003, 5.747, 15.191], [4.656, 5.77, 15.235], [4.656, 3.081, 15.239], [4.655, 7.133, 17.568], [6.99, 3.098, 17.569], [-0.004, 7.133, 17.53], [2.321, 3.098, 17.568], [-0.003, 1.698, 17.555], [-2.337, 5.743, 17.568], [4.656, 1.704, 17.543], [2.33, 5.743, 17.567], [4.654, 4.425, 17.574], [6.983, 0.383, 17.562], [-0.005, 4.414, 17.558], [2.325, 0.383, 17.562], [2.34, 7.121, 19.941], [4.655, 3.132, 19.89], [-2.346, 7.121, 19.942], [-0.003, 3.085, 19.924], [6.985, 1.702, 19.923], [4.656, 5.76, 19.995], [2.327, 1.702, 19.923], [-0.003, 5.723, 19.852], [2.327, 4.421, 19.91], [4.655, 0.381, 19.863], [-2.334, 4.421, 19.91], [-0.004, 0.378, 19.917]]}, "structure_relaxed_in_r2scan": {"lattice_angstrom": [[9.318, 0.0, 0.0], [-4.659, 8.069, 0.0], [-4.671, 3.908, 37.308]], "species": ["Ge", "Ge", "W", "Ge", "Ge", "Ge", "W", "W", "W", "Ge", "Ge", "Ge", "Ge", "Ge", "W", "W", "W", "Ge", "Ge", "Ge", "Ge", "Ge", "Ge", "N", "N", "N", "N", "N", "N", "N", "N", "N", "Al", "Al", "Al", "Al", "Al", "Al", "Al", "Al", "Al", "N", "N", "N", "N", "N", "N", "N", "N", "N", "Al", "Al", "Al", "Al", "Al", "Al", "Al", "Al", "Al", "N", "N", "N", "N", "N", "N", "N", "N", "N", "Al", "Al", "Al", "Al", "Al", "Al", "Al", "Al", "Al", "N", "N", "N", "N", "N", "N", "N", "N", "N", "Al", "Al", "Al", "Al", "Al", "Al", "Al", "Al", "Al", "N", "N", "N", "N", "N", "N", "N", "N", "N", "Al", "Al", "Al", "Al", "Al", "Al", "Al", "Al", "Al", "N", "N", "N", "N", "N", "N", "N", "N", "N", "Al", "Al", "Al", "Al", "Al", "Al", "Al", "Al", "Al", "N", "N", "N", "N", "N", "N", "N", "N", "N", "Al", "Al", "Al", "Al", "Al", "Al", "Al", "Al", "Al", "N", "N", "N", "N", "N", "N", "N", "N", "N", "Al", "Al", "Al", "Al", "Al", "Al", "Al", "Al", "Al", "N", "N", "N", "N", "N", "N", "N", "N", "N", "Al", "Al", "Al", "Al", "Al", "Al", "Al", "Al", "Al", "Ge", "Ge", "Ge", "Ge", "Ge", "Ge", "Ge", "Ge", "W", "W", "W", "W", "W", "W", "W", "W", "Ge", "Ge", "Ge", "Ge", "Ge", "Ge", "Ge", "Ge", "Ge", "Ge", "Ge", "Ge", "Ge", "Ge", "Ge", "Ge", "W", "W", "W", "W", "Ge", "Ge", "Ge", "Ge", "Ge", "Ge", "Ge", "Ge", "W", "W", "W", "W"], "cartesian_positions_angstrom": [[4.653, 3.138, -15.117], [4.654, 5.925, -15.12], [4.659, 0.488, -15.11], [-0.005, 5.826, -14.962], [-2.357, 7.238, -14.899], [2.351, 7.243, -14.898], [-0.003, 0.493, -15.077], [2.362, 4.562, -15.096], [-2.368, 4.556, -15.093], [0.003, 3.188, -14.77], [2.322, 1.862, -14.795], [6.988, 1.866, -14.786], [4.666, 4.452, -13.027], [-0.01, 7.259, -12.813], [2.485, 0.422, -12.655], [6.833, 0.417, -12.644], [-0.001, 4.673, -12.625], [2.482, 5.736, -12.236], [-2.464, 5.736, -12.244], [0.002, 0.183, -12.112], [4.66, 2.015, -12.146], [1.428, 2.643, -12.002], [-1.428, 2.643, -12.002], [6.261, 0.033, -10.32], [0.002, 5.325, -10.32], [3.058, 0.033, -10.318], [3.058, 5.397, -10.297], [-3.055, 5.4, -10.3], [4.658, 2.636, -10.234], [-0.001, -0.005, -10.136], [1.551, 2.69, -10.078], [-1.554, 2.692, -10.077], [-0.001, 7.178, -9.815], [4.661, 4.486, -9.792], [3.083, 7.182, -9.665], [-3.083, 7.183, -9.667], [1.529, 4.506, -9.64], [-1.528, 4.508, -9.64], [6.209, 1.76, -9.623], [3.107, 1.758, -9.624], [-0.002, 1.778, -9.526], [0.0, 7.173, -7.846], [4.66, 4.486, -7.842], [3.1, 7.168, -7.759], [-3.1, 7.168, -7.759], [1.552, 4.493, -7.742], [-1.551, 4.494, -7.742], [6.207, 1.786, -7.732], [3.111, 1.787, -7.732], [-0.0, 1.788, -7.674], [6.203, 5.377, -7.184], [3.116, 5.377, -7.184], [0.001, 5.4, -7.178], [1.54, 8.057, -7.18], [-1.54, 8.057, -7.181], [4.659, 2.701, -7.181], [4.659, 8.05, -7.153], [1.564, 2.698, -7.148], [7.753, 2.698, -7.149], [-0.0, -0.008, -5.259], [-1.557, 2.693, -5.256], [-3.113, 5.377, -5.279], [3.111, -0.006, -5.276], [1.556, 2.693, -5.256], [0.0, 5.388, -5.274], [6.206, -0.006, -5.276], [4.659, 2.698, -5.277], [3.113, 5.376, -5.279], [3.104, 7.169, -4.682], [6.208, 1.792, -4.684], [4.659, 4.484, -4.676], [-3.104, 7.169, -4.682], [-0.0, 1.792, -4.681], [-1.555, 4.487, -4.683], [0.0, 7.173, -4.674], [3.11, 1.792, -4.684], [1.555, 4.488, -4.683], [3.106, 7.173, -2.781], [6.212, 1.793, -2.781], [4.659, 4.483, -2.781], [-3.106, 7.173, -2.781], [0.0, 1.793, -2.781], [-1.553, 4.483, -2.781], [0.0, 7.173, -2.781], [3.106, 1.793, -2.781], [1.553, 4.483, -2.781], [0.0, 0.0, -2.193], [-1.553, 2.69, -2.193], [-3.106, 5.38, -2.193], [3.106, 0.0, -2.193], [1.553, 2.69, -2.193], [0.0, 5.38, -2.193], [6.212, 0.0, -2.193], [4.659, 2.69, -2.193], [3.106, 5.38, -2.193], [0.0, 0.0, -0.294], [-1.553, 2.69, -0.294], [-3.106, 5.38, -0.294], [3.106, 0.0, -0.294], [1.553, 2.69, -0.294], [0.0, 5.38, -0.294], [6.212, 0.0, -0.294], [4.659, 2.69, -0.294], [3.106, 5.38, -0.294], [3.106, 7.173, 0.294], [6.212, 1.793, 0.294], [4.659, 4.483, 0.294], [-3.106, 7.173, 0.294], [0.0, 1.793, 0.294], [-1.553, 4.483, 0.294], [0.0, 7.173, 0.294], [3.106, 1.793, 0.294], [1.553, 4.483, 0.294], [3.106, 7.173, 2.193], [6.212, 1.793, 2.193], [4.659, 4.483, 2.193], [-3.106, 7.173, 2.193], [0.0, 1.793, 2.193], [-1.553, 4.483, 2.193], [0.0, 7.173, 2.193], [3.106, 1.793, 2.193], [1.553, 4.483, 2.193], [0.0, 0.0, 2.781], [-1.553, 2.69, 2.781], [-3.106, 5.38, 2.781], [3.106, 0.0, 2.781], [1.553, 2.69, 2.781], [0.0, 5.38, 2.781], [6.212, 0.0, 2.781], [4.659, 2.69, 2.781], [3.106, 5.38, 2.781], [0.002, 0.003, 4.679], [-1.551, 2.692, 4.682], [-3.11, 5.374, 4.681], [3.105, 0.003, 4.681], [1.554, 2.692, 4.682], [0.002, 5.374, 4.682], [6.217, 0.003, 4.681], [4.661, 2.698, 4.68], [3.114, 5.374, 4.681], [3.113, 7.164, 5.262], [6.209, 1.804, 5.267], [4.661, 4.482, 5.305], [-3.108, 7.164, 5.262], [0.002, 1.796, 5.271], [-1.559, 4.484, 5.274], [0.002, 7.17, 5.248], [3.113, 1.804, 5.266], [1.563, 4.484, 5.273], [0.004, 7.168, 7.139], [-3.108, 7.159, 7.154], [3.117, 7.159, 7.155], [3.117, 1.807, 7.163], [6.208, 1.807, 7.164], [-1.56, 4.486, 7.177], [1.567, 4.486, 7.176], [0.003, 1.799, 7.178], [4.663, 4.481, 7.228], [3.102, 0.003, 7.689], [6.225, 0.003, 7.689], [4.664, 8.058, 7.736], [0.004, 5.373, 7.725], [7.757, 2.696, 7.761], [1.568, 2.695, 7.759], [4.662, 2.682, 7.827], [3.108, 5.385, 7.821], [-3.099, 5.386, 7.824], [-1.541, 8.062, 9.561], [1.553, 8.06, 9.564], [4.665, 8.062, 9.626], [0.006, 5.391, 9.627], [1.566, 2.69, 9.668], [7.759, 2.691, 9.668], [4.662, 2.648, 9.76], [3.087, 5.401, 9.748], [-3.078, 5.403, 9.752], [0.005, 7.192, 10.077], [0.003, 1.78, 10.186], [-3.074, 7.248, 10.298], [3.089, 7.243, 10.288], [3.073, 1.715, 10.316], [6.251, 1.716, 10.317], [-1.499, 4.474, 10.325], [1.51, 4.474, 10.317], [4.663, 4.478, 10.422], [4.631, 7.104, 12.774], [4.643, 1.694, 12.842], [-0.016, 1.7, 12.755], [-0.037, 7.145, 12.751], [2.317, 3.138, 12.807], [6.933, 3.136, 12.796], [2.317, 5.715, 12.873], [-2.358, 5.716, 12.855], [6.966, 0.386, 12.949], [2.302, 0.39, 12.96], [-0.03, 4.414, 13.007], [4.636, 4.415, 13.136], [-0.025, 0.387, 15.276], [4.634, 0.365, 15.284], [2.305, 4.411, 15.348], [-2.354, 4.414, 15.346], [2.303, 1.714, 15.204], [6.967, 1.715, 15.195], [2.31, 7.123, 15.211], [-2.354, 7.119, 15.214], [-0.024, 3.079, 15.202], [-0.023, 5.752, 15.207], [4.632, 5.773, 15.266], [4.636, 3.063, 15.28], [4.64, 7.126, 17.628], [6.97, 3.085, 17.617], [-0.024, 7.118, 17.585], [2.307, 3.088, 17.62], [-0.02, 1.698, 17.602], [-2.352, 5.743, 17.617], [4.638, 1.699, 17.599], [2.313, 5.746, 17.62], [4.636, 4.417, 17.645], [6.963, 0.376, 17.627], [-0.02, 4.404, 17.613], [2.314, 0.376, 17.629], [2.328, 7.113, 20.003], [4.643, 3.113, 19.954], [-2.366, 7.11, 20.002], [-0.018, 3.083, 19.984], [6.976, 1.703, 19.979], [4.639, 5.757, 20.044], [2.304, 1.704, 19.98], [-0.016, 5.726, 19.921], [2.306, 4.417, 19.946], [4.639, 0.369, 19.922], [-2.341, 4.415, 19.947], [-0.018, 0.375, 19.942]]}}], "run_times": ["structure search with the learned potential PET-MAD, 2 runs (178 to 233 atoms): 747 to 1,099 s each on 16 vCPUs (AMD EPYC).", "r²SCAN relaxation in our DFT code, 2 runs (178 to 233 atoms): 219 to 417 s each on 16 vCPUs (AMD EPYC, Intel Xeon).", "r²SCAN single point in our DFT code (178 atoms): 412 s on 16 vCPUs (AMD EPYC).", "r²SCAN single point in our DFT code (233 atoms): 338 s on 16 vCPUs (AMD EPYC)."]}